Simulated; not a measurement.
{"formula": "MgCu5", "space_group": "R32", "property": "plasma frequency and Fermi velocity", "method": {"name": "r²SCAN", "program": "The DFT code and BoltzTraP2 26.3.1", "known_error": "In our tests on 28 metals, its plasma frequencies missed the measured ones by 13% in the median and were mostly too high, most of all in the magnets Fe and FeSn, at 1.7 and 2.6 times the measured."}, "notes": ["BoltzTraP2 interpolated the bands from 344 irreducible k-points. The sums over the Fermi surface are at 300 K, without spin–orbit coupling. The plasma frequency is Drude's, unscreened. All electrons are taken to have one mean free path λ, which isn't calculated. Correlations that make electrons heavier are left out."], "values": {"plasma_frequency_eV": 7.39, "rms_fermi_velocity_1e5_m_per_s": 9.39, "resistivity_times_mean_free_path_1e-16_ohm_m2": 8.9, "lowest_plasma_frequency_eV": 7.13, "highest_plasma_frequency_eV": 7.88, "resistivity_times_mean_free_path_along_best_axis_1e-16_ohm_m2": 8.19, "resistivity_times_mean_free_path_along_worst_axis_1e-16_ohm_m2": 9.3}, "structure": {"cell": {"a": 4.505, "c": 12.682}, "sites": [["Mg", "3a", 0, 0, 0], ["Cu", "6c", 0, 0, 0.3301], ["Cu", "9e", 0.3226, 0, 0.5]], "relaxed_in": "r²SCAN", "starting_structure": "a calculated one from the Materials Project"}, "ground_state": {"method": "r²SCAN", "program": "dft", "energy_above_hull_meV_per_atom": 63, "magnetic_order": "none"}, "notes_on_the_results": {"notes": ["The plasma frequency is 7.13 eV in the ab plane and 7.88 along c, with a root mean square of 7.39. On their own k-mesh, these sums have 0.29 states per eV and atom at the Fermi level.", "The resistivity times λ is 9.30 × 10⁻¹⁶ Ω m² in the ab plane and 8.19 along c, with a harmonic mean of 8.90.", "The remaining notes are on the crystal's structure and ground state.", "Another structure of this formula, one built by analogy with a form of MgAu₅, in space group P-62m, lies 11 meV per atom below the crystal."]}, "run_times": {"this_property": ["r²SCAN single point with band energies, 3 runs (6 atoms, 675 k-points): from 25 s (bands at 116 k-points) to 57 s (bands at 320 k-points) on 4 vCPUs (Intel Xeon), summing to 2.0 min.", "BoltzTraP2, band interpolation and Boltzmann transport, 2 runs (6 atoms, 4 bands): 7 s (344 irreducible k-points) and 10 s (116 irreducible k-points) on 4 vCPUs (AMD EPYC).", "Together these used 9.3 vCPU-minutes."]}}